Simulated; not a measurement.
{"formula": "Sb4Se3S3", "space_group": "Pmc2_1", "property": "point defect", "of": {"defect": "interstitial S"}, "method": {"name": "r²SCAN+rVV10 supercell at one k-point, searched from several starting structures in PBEsol, corrected for its size, and set against HSE06's band edges", "program": "VASP 6.6.1, with our DFT code for the band edges and the permittivity, and pydefect 0.10.1 for the correction", "known_error": "This sort of defect wasn't checked systematically, but donors' levels deeper than 0.1 eV were 0.4 eV from measured ones on average, and anion vacancies' 0.6 eV; formation energies were 0.5 eV off for Schottky and Frenkel pairs, nearly all in halides, and a like calculation of neutral oxygen vacancies was 0.8 eV off."}, "notes": ["Charges from +2 to −2 were calculated, in a supercell of 60 atoms whose images lie 11.4 Å apart. There, at one mean-value k-point, away from Γ, VASP relaxed 16 defect structures with PBEsol, and then, with r²SCAN+rVV10, the best at each charge that the defect held. A relaxation stops, often at its first step in the second functional, once it is predicted to gain under 4 meV more in the first or 8 meV in the second, and that gain is counted. One that runs out of steps may have up to 50 meV left. The size correction (after Kumagai and Oba) uses a static permittivity of 12 to 130 by axis.", "Each charge's spin was chosen at a k-point that splits degenerate levels, and in PBEsol unless another came close there, so a higher one may be the true one. Only its likeliest places were calculated, so a lower one may have been missed. Only the nearest neighbours are listed, so longer bonds may be left out.", "The remaining notes are on the crystal's structure and ground state.", "Without spin–orbit coupling, a narrow gap in r²SCAN+rVV10 of a compound of Sb, Te, Hg or Tl can be too wide as well as too narrow."], "structure": {"cell": {"a": 3.913, "b": 11.407, "c": 11.611}, "sites": [["Sb", "2a", 0, 0.0885, 0], ["Sb", "2a", 0, 0.2937, 0.3222], ["Sb", "2b", 0.5, 0.2098, 0.6225], ["Sb", "2b", 0.5, 0.4212, 0.9395], ["Se", "2a", 0, 0.049, 0.6869], ["Se", "2a", 0, 0.3815, 0.5285], ["Se", "2b", 0.5, 0.1233, 0.4152], ["S", "2a", 0, 0.3099, 0.8472], ["S", "2b", 0.5, 0.1968, 0.0932], ["S", "2b", 0.5, 0.4454, 0.2651]], "relaxed_in": "r²SCAN+rVV10", "starting_structure": "a calculated one from the Materials Project"}, "values": {"host_band_gap_eV": 1.49, "stable_charges": [2, 0, -2], "transition_levels": [{"charges": "+2/0", "above_valence_band_eV": 0.46, "below_conduction_band_eV": 1.03}, {"charges": "0/-2", "above_valence_band_eV": 1.08, "below_conduction_band_eV": 0.41}], "formation_energy_with_fermi_level_at_valence_band_top_eV": {"+2": 0.08, "+1": 0.67, "0": 1.0, "-1": 2.62, "-2": 3.17}, "formation_energy_with_fermi_level_in_mid_gap_eV": 1.0, "growth_for_these_energies": {"favours_the_defect": "most", "chemical_potentials_from_elements_at_0_K_eV": {"S": -0.06}, "in_equilibrium_with": ["the phases into which the crystal would decompose, in its place", "solid Sb₂S₃ from the Materials Project", "solid Sb₂Se₃ from the Materials Project", "solid SbSe₂ (structure by analogy)"]}, "opposite_growth": {"chemical_potentials_from_elements_at_0_K_eV": {"S": -0.53}, "in_equilibrium_with": ["the phases into which the crystal would decompose, in its place", "elemental Sb", "solid Sb₂S₃ from the Materials Project"], "adds_to_formation_energy_eV": 0.47}, "capture_of_a_carrier": {"charge_before": 2, "captures": "electron", "zero_phonon_line_eV": 0.91, "relaxation_energy_eV": 0.19, "mean_phonon_energy_meV": 20, "huang_rhys_factor": 9.7, "classical_barrier_to_nonradiative_capture_eV": 0.67, "emission_peak_if_radiative_eV": 0.72, "emission_width_at_300_K_eV": 0.24}}, "ground_state": {"method": "r²SCAN+rVV10", "program": "our DFT code", "energy_above_hull_meV_per_atom": 7, "magnetic_order": "none"}, "notes_on_the_results": {"notes": ["Aligned by the mean electrostatic potential, HSE06's valence-band top lies 0.21 eV below r²SCAN+rVV10's, and its conduction-band bottom 0.15 eV above r²SCAN+rVV10's, whose gap is 1.13 eV with the supercell's settings. These values leave out spin–orbit coupling, which narrows the ground state's gap by 0.05 eV. Unless it is said below, a deep level stays put while those edges move, so its depth changes by that edge's shift.", "The level (+2/0) takes more than one electron at once (negative U), and there the charge +1 lies 0.12 eV higher. The level (0/−2) takes more than one electron at once (negative U), and there the charge −1 lies 0.53 eV higher.", "At a charge of −2, it has 3 Sb at 2.50 to 2.70 Å, 2 S at 2.96 to 3.00 Å and 1 Se at 3.00 Å. At a charge of 0, it has 1 S at 2.03 Å, and one S atom has moved 1.0 Å away from it. At a charge of +2, it has 1 S at 2.02 Å, and one S atom has moved 0.8 Å off its site.", "These energies put the crystal 7 meV per atom above its competing phases of other formulas, which is within the functional's error, so it is taken as level with them, which narrows the chemical potentials' range or fixes them. From its element at 0 K, whatever else that would form, it costs 0.06 eV less.", "At a charge of +2 the defect can capture an electron from the conduction-band bottom, which frees 0.91 eV. The atoms then move, by 2.6 amu^½ Å in mass-weighted distance, and give 0.19 eV to phonons, so the emission peaks at 0.72 eV. Of that relaxation, 0.05 eV is the correction for the cell's size, mostly for the ions' polarisation beyond it. The motion and its forces are only those within the cell. By the forces that set off that motion, the phonons' mean energy is 20 meV, and so the Huang–Rhys factor is 9.7. That makes the band 0.14 eV wide at half its height in the cold, and 0.24 eV at 300 K. The two states' parabolas cross 0.67 eV up, which is the classical barrier to capture without light. Any error in HSE06's gap passes into these energies. This capture is at the level (+2/+1), 0.58 eV above the valence-band top and 0.91 eV below the conduction-band bottom. That isn't among the levels above, since the state at a charge of +1 misses being stable by 0.12 eV where it comes nearest. In that state, with one unpaired electron and 52% of the atoms' spin on two S, one Sb and one Se, it has 1 S at 2.03 Å, and one S atom has moved 0.8 Å away from it. Stiff modes rule the phonons' mean energy, so the Huang–Rhys factor is a lower bound. In our tests in GaN, this method's emission peaks were 0.15 to 0.9 eV too low."]}, "run_times": {"this_property": ["Our DFT code, r²SCAN single point, 2 runs (20 atoms): 11 s (20 k-points) and 1.7 min (90 k-points) on 4 vCPUs.", "Our DFT code, r²SCAN single point with band energies, 3 runs (20 atoms): from 8 s (48 k-points, bands at 4 k-points) to 37 s (20 k-points, bands at 60 k-points) on 16 vCPUs, summing to 73 s.", "Our DFT code, r²SCAN single point with band energies (20 atoms, 20 k-points, bands at 13 k-points): 23 s on 4 vCPUs (AMD EPYC 9R45).", "Our DFT code, HSE06 single point with band energies (20 atoms, 32 k-points, bands at 2 k-points): 2.9 min on 32 vCPUs (AMD EPYC).", "Our DFT code, r²SCAN DFPT Γ-point phonons, permittivity and Born charges with their ground state (20 atoms, 40 k-points, 160-point k-mesh for the density and further k-points of its own for the field's response): 13 s on one H100 GPU.", "Our DFT code, r²SCAN DFPT Γ-point phonons with their ground state (20 atoms, 162 k-points): 4.8 min on 16 vCPUs (AMD EPYC).", "pydefect, finite-size charge corrections, 17 runs: 2 to 4 s each on 4 vCPUs, summing to 39 s.", "Its runs, timed or not, include those on the perfect crystal, and any on an element, but not those behind its hull of competing phases."]}}